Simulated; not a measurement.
{"formula": "CaSiN2", "space_group": "Pbca", "property": "effective masses", "method": {"name": "r²SCAN without spin–orbit coupling or phonons, as the bare bands' conductivity masses, averaged over each edge's carriers at 300 K", "program": "The DFT code and BoltzTraP2 26.3.1", "known_error": "We have no test on bands as narrow as its holes', whose masses depend strongly on the functional, and whose real carriers often hop as small polarons, while in our tests the electrons' masses of 12 semiconductors were 8% off HSE06's."}, "notes": ["A carrier's mass is the harmonic mean over directions.", "The distance to the next band is the least at one k-point, among the states within 0.1 eV of the edge.", "The remaining notes are on the crystal's structure and ground state.", "A real form can lie above another if it is made at high pressure or temperature. DFT can also misrank two forms, as r²SCAN puts rutile above anatase, and hcp Co above bcc.", "The gap in r²SCAN is typically 20 to 30% too narrow, by our tests."], "structure": {"cell": {"a": 5.121, "b": 10.196, "c": 14.788}, "sites": [["Ca", "8c", 0.1521, 0.2257, 0.1875], ["Ca", "8c", 0.241, 0.509, 0.5651], ["Si", "8c", 0.1837, 0.23, 0.4373], ["Si", "8c", 0.2272, 0.5163, 0.812], ["N", "8c", 0.0949, 0.5232, 0.2156], ["N", "8c", 0.1486, 0.7231, 0.0354], ["N", "8c", 0.1953, 0.5732, 0.4091], ["N", "8c", 0.2234, 0.1799, 0.8382]], "relaxed_in": "r²SCAN", "starting_structure": "a measured one from the Crystallography Open Database"}, "values": {"electron_mass_mₑ": 2.1, "electron_masses_by_direction_mₑ": {"along c": 1.6, "along a": 1.8, "along b": 4.5}, "electron_density_of_states_mass_mₑ": 3.7, "effective_density_of_conduction_states_at_300_K_per_cm3": 1.8e+20, "conduction_bottom_at": "Γ", "distance_to_the_next_conduction_band_eV": 0.0, "hole_mass_mₑ": 3.1, "hole_masses_by_direction_mₑ": {"along b": 2.1, "along c": 2.4, "along a": 11}, "hole_density_of_states_mass_mₑ": 4.6, "effective_density_of_valence_states_at_300_K_per_cm3": 2.5e+20, "valence_top_at": "Γ", "distance_to_the_next_valence_band_eV": 0.0}, "ground_state": {"method": "r²SCAN", "program": "dft", "energy_above_hull_meV_per_atom": 14, "magnetic_order": "none"}, "notes_on_the_results": {"notes": ["The remaining notes are on the crystal's structure and ground state.", "The crystal lies 14 meV per atom above another structure of this formula, one from our own calculations in space group P2_12_12_1."]}, "run_times": {"this_property": ["r²SCAN single point with band energies, 7 runs (64 atoms, 16 k-points): from 14 s (bands at 2 k-points) to 4.2 min (bands at 320 k-points) on 16 vCPUs (AMD EPYC), summing to 12 min.", "BoltzTraP2, band interpolation and Boltzmann transport (64 atoms, 22 bands, 433 irreducible k-points): 11 s on 4 vCPUs (AMD EPYC).", "Together these used 3.2 vCPU-hours."]}}